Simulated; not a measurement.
{"formula": "LiHF2", "space_group": "R-3m", "property": "Bader charges", "method": {"name": "r²SCAN, with Bader's analysis of the density", "program": "our DFT code", "known_error": "In our tests on over 100 crystals, our DFT code's and VASP's mean charges of an element differed by 0.01 e in the median, and by about 0.3 e at most, in perchlorates, where our DFT code's match a calculation with all the electrons."}, "notes": ["A Bader charge is not an oxidation state: in a salt it's usually smaller, and in an alloy it also counts how the atoms share the space.", "Our own script averages the atoms' charges, and gives any maximum of the density on a bond between two like atoms of a non-metal or metalloid to those atoms.", "The remaining notes are on the crystal's structure and ground state.", "The gap of a halide in r²SCAN is typically 25 to 35% too narrow, by our tests."], "structure": {"cell": {"a": 2.959, "c": 13.106}, "sites": [["Li", "3a", 0, 0, 0], ["H", "3b", 0, 0, 0.5], ["F", "6c", 0, 0, 0.4134]], "relaxed_in": "r²SCAN", "starting_structure": "a calculated one from the Materials Project"}, "values": {"mean_charges_e": {"Li": 0.92, "H": 0.74, "F": -0.83}, "mean_basin_volumes_Å3": {"Li": 2.9, "H": 0.9, "F": 14.7}}, "ground_state": {"method": "r²SCAN", "program": "our DFT code", "energy_above_hull_meV_per_atom": 0, "magnetic_order": "none"}, "run_times": {"this_property": ["Our DFT code, r²SCAN single point with Bader charges (4 atoms, 1,323 k-points): 2 s on 4 vCPUs (AMD EPYC)."]}}